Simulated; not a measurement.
{"formula": "BiScV2O8", "space_group": "P-3m1", "property": "band gap under pressure", "method": {"name": "r²SCAN, from cells of slightly less and more volume with the shape and atoms relaxed, at 0 K", "program": "dft", "known_error": "In our tests of r²SCAN on nine mostly stiff crystals without moments, the gap's dE/d ln V was on average 1.0 eV from the measured one and its dE/dP 7 meV per GPa, though a soft crystal's error per GPa can be many times that."}, "notes": ["The slopes leave out spin–orbit coupling, which can change them.", "The remaining notes are on the crystal's structure and ground state.", "With spin–orbit coupling a gap in r²SCAN is usually too narrow, so it needn't be nearer the real one than the gap without."], "caution": "Some of these results are doubtful; see the notes after them.", "structure": {"cell": {"a": 5.624, "c": 6.443}, "sites": [["Bi", "1a", 0, 0, 0], ["Sc", "1b", 0, 0, 0.5], ["V", "2d", "1/3", "2/3", 0.2072], ["O", "2d", "1/3", "2/3", 0.9558], ["O", "6i", 0.1615, 0.8385, 0.2845]], "relaxed_in": "r²SCAN", "starting_structure": "a calculated one from the Alexandria database"}, "values": {"gap_slope_with_pressure_meV_per_GPa": 5.6, "gap_slope_with_log_volume_eV": -0.6, "least_direct_gap_slope_with_log_volume_eV": 0.17, "hydrostatic_bulk_modulus_GPa": 106}, "ground_state": {"method": "r²SCAN", "program": "dft", "energy_above_hull_meV_per_atom": 84, "band_gap_eV": 3.04, "band_gap_with_spin_orbit_eV": 2.53, "magnetic_order": "none"}, "notes_on_the_results": {"notes": ["With 2% less and more volume (steps of 0.02 in ln V), and the shape and atoms relaxed, the pressure changes by +2.21 and −2.04 GPa, which is a bulk modulus of 106 GPa. Each 1% of volume changes a by 0.33% and c by 0.34%.", "The r²SCAN gap changes by +10 meV when squeezed and by −14 meV when stretched, so dE/d ln V is −0.60 eV and dE/dP is 5.6 meV per GPa.", "The least direct gap changes by −5 meV when squeezed and by +2 meV when stretched, so its dE/d ln V is 0.17 eV and its dE/dP is −1.6 meV per GPa. The two sides differ, so that slope is rough.", "A slope of under 1 eV in the volume is within the method's error, so even its sign is unsure.", "The remaining notes are on the crystal's structure and ground state.", "Without spin–orbit coupling, a wide gap in r²SCAN of an oxide of Bi is typically within about 10% of the measured edge of absorption."]}, "run_times": {"this_property": ["r²SCAN relaxation in a fixed cell, 5 runs (12 atoms, 288 k-points): from 7 s (1 step) to 12 s (4 steps) on 16 vCPUs (AMD EPYC), summing to 50 s.", "r²SCAN single point with band energies, 3 runs (12 atoms, 4×4×4 k-mesh): from 11 s (bands at 51 k-points) to 14 s (bands at 45 k-points) on 4 vCPUs (AMD EPYC), summing to 38 s.", "Together these used 16 vCPU-minutes."]}}